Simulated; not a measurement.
{"property": "capture of carriers at a defect's level", "host": "quartz-type GeO₂", "formula": "GeO2", "space_group": "P3_121", "defect": "an interstitial H", "symbol": "H_i", "level": "(+1/0)", "series": ["Capture at the levels of H_i in quartz-type GeO₂", "Capture at the (+1/0) level of H_i in quartz-type GeO₂, alone and with a neighbouring defect", "Capture at the (+1/0) level of interstitials in quartz-type GeO₂", "Capture at the (+1/0) level of interstitial H, in several hosts"], "method": "Every value is calculated by DFT, and not measured, in our plane-wave PAW DFT code. Each is under its method's name: the screened hybrid HSE06; DD-r²SCAN, which is r²SCAN with a share of 1/ε∞ = 0.339 of unscreened exact exchange; the middle-range hybrid HISS; or plain r²SCAN, whose gap is too narrow. The cell has 126 sites, on r²SCAN's lattice, with one mean-value k-point and smooth cutoffs centred on 510 eV (HSE06 and HISS) and 540 eV (DD-r²SCAN and r²SCAN). Each charge's start came from a search of many sites, shapes and spins in r²SCAN and HSE06, on an earlier build. HSE06 relaxed those starts. To find two states that a downhill path joins, one charge's structure is then given the other charge and relaxed. Each method relaxed both states at those spins, and followed each along the line through the minima, with closed shells kept unpolarised. Lower electronic states were searched for at both minima's structures, and not at the other points. The points take a looser SCF tolerance than the default, which moved a test's energy by under 0.2 meV. Where the carrier leaves its orbital on the defect, the difference of the two curves is extended as a straight line. Levels have Kumagai and Oba's correction (Phys. Rev. B 89, 195205), and count from that method's own band edges. The ions beyond the cell are added, as a second vibration that a point charge displaces, to the relaxation energies, Huang–Rhys factors, light, barriers and cross-sections. Cross-sections follow Alkauskas, Yan and Van de Walle (Phys. Rev. B 90, 075202), on each method's anharmonic curves. All take HSE06's electron–phonon coupling with the bands within 26 meV of the edge, uncorrected for the cell's charge, and a point charge's Sommerfeld factor at HSE06's harmonic mean mass. That analysis is by our own code. There is no spin–orbit coupling, dispersion term, vibrational entropy or narrowing of the gap by vibrations.", "lab_check": {"result": "This kind missed most of the marks that were set before it was compared with measurements. Only its levels passed. The figures are HSE06's, mostly for Si, Ge and GaN, and no gate oxide or silicon nitride was checked.", "levels": "Passed in HSE06 and DD-r²SCAN, and missed in the other two. 55 of 57 were found, and missed by 0.13 eV on average (10% of the gap), and by up to 0.67. DD-r²SCAN's missed by 0.13, HISS's by 0.18 and r²SCAN's by 0.28. Differences within a host missed by 0.14 eV, which is 90% of their mean size, though those over 0.2 eV had the right sign in 93% of pairs. The only three in oxides (Ga₂O₃ and ZnO) were all about 0.4 eV too shallow (34 to 71% of their depth). HSE06's gaps of GaN and AlN are 8% too narrow, and the other hybrids' 5 to 16% too wide. Oxides' gaps may be further off.", "relaxation_energies": "Missed. 20 were too large by 0.17 eV on average (53% of the measured mean), as an offset and not a factor, and the other hybrids' were larger still. In GaN about 0.07 eV of that comes from how the measured ones are defined. Changes within a host were good to 28%, and those over 0.1 eV had the right sign in 96% of pairs. Ten phonon energies were 37% too low, largely as they leave out the ions beyond the cell.", "light": "Missed. All 16 energies were too low, by 0.45 eV on average (17%; DD-r²SCAN's missed by 12% and HISS's by 11%) and by up to 1.3 in ZnO, though changes over 0.2 eV within a host all had the right sign. Ten widths in GaN were within 11% on average, but their order was unreliable.", "cross_sections": "Missed badly. 30 of 44 got a value. The 16 that release under three times their relaxation energy were off by a median factor of 10, and by up to 10⁵. The other 14 were off by a median factor of about 6,000, and by up to 10¹⁰ or more, nearly all too low, as were all 7 at attractive centres.", "barriers": "Missed. The cross-sections' own had a value for only 11, which missed by 0.02 eV on average, or as much as their size. Of the 16 classical barriers on the curves, 8 were under 0.1 eV, and the rest were 0.12 to 2.3 eV. So a high barrier or a small cross-section here doesn't show that the real capture is slow."}, "known_error": "A random sample, of 69 levels of 25 defects, was repeated in HSE06 in a cell about twice as large, at one k-point. In gaps over 2 eV the levels moved by 0.3% of the gap on average, the relaxation energies by 1.5% of their mean and the barriers by 5% of theirs. In narrower gaps those were 1.3%, 7% and 27%, the last mostly in a few cases. Cross-sections typically moved under twofold, but at worst by over 10⁵ (in Ge). By the later, fuller set of those repeats, about one in nine distances between the minima, and one in seven Huang–Rhys factors, moved by 10% or more. Searching 26 crossings in all coordinates changed their barriers by about 20% of their mean, and lowered 5 by over 0.1 eV. In a small cell, VASP's HSE06 repeated 172 sums of the two relaxation energies to 0.3% of their mean in the wider gaps, and to 0.5% in the narrower. In one more it ended in another electronic state, and was 55% higher. A barrier that rests on an extended curve is rough. Searching 61 defects again, with three times the random moves, found a lower state at 7 of their 183 stable charges (4%).", "definitions": "Q is the mass-weighted distance along the straight line from the higher charge's minimum (x = 0) to the lower's (x = 1). A charge's relaxation energy is its energy at the other's structure above its own minimum. Its phonon energy is from the cell's curvature along Q about that minimum, and its Huang–Rhys factor counts the phonons in its relaxation. A barrier on the curves is the least classical energy at which the two states meet, with the carrier at its band's edge. Tunnelling or a crossing off the line can make a real activation energy far lower, and a repulsive centre's field adds to it. Marcus's is (released − λ)²/4λ, for the mean relaxation energy λ, where the two are within twofold. A capture is inverted if it releases more than the final charge's relaxation energy. Light's energies are vertical ones, between the level and that band's edge. They're given where they lie in the gap and both charges keep the carrier on the defect, and don't show that it glows. A width is at half height, for a Gaussian. It takes one vibration along the line for all those in the cell, and so is narrower than they would give wherever soft and stiff ones both take part. A cross-section is for direct capture by many phonons alone, into one final structure, and is the coefficient over √(3kT/m), with the density-of-states mass. It leaves out capture through excited or hydrogen-like states, other vibrations, Auger capture and light, so a real one can be far larger. The carrier is taken to be in its band, though many oxides trap holes by themselves. A host's atom between the sites, with an empty site beside it, has sometimes just swung aside by about 1 Å, with its bonds whole. A small v is a vacancy.", "notes_with_values_in_HSE06_unless_they_name_another_method": ["Some of these results are doubtful; see the notes after them."], "band_gap_eV": {"HSE06": 5.58, "DD-r²SCAN": 7.82, "HISS": 6.91, "r²SCAN": 4.22}, "level_above_valence_band_eV": {"HSE06": 5.19, "DD-r²SCAN": 6.51, "HISS": 6.07, "r²SCAN": 4.15}, "distance_between_the_minima_u½Å": {"HSE06": 6.11, "DD-r²SCAN": 6.47, "HISS": 6.52, "r²SCAN": 6.1}, "longest_move_of_an_atom_Å": {"HSE06": 0.47, "DD-r²SCAN": 0.51, "HISS": 0.49, "r²SCAN": 0.47}, "part_of_each_relaxation_energy_from_ions_beyond_the_cell_eV": 0.29, "states": [{"charge": 1, "net_spin_μB": 0, "structure_in_HSE06": "One H lies between the sites, with 1 O at 0.99 Å.", "relaxation_energy_eV": {"HSE06": 2.37, "DD-r²SCAN": 2.69, "HISS": 2.69, "r²SCAN": 2.19}, "phonon_energy_meV": {"HSE06": 24, "DD-r²SCAN": 25, "HISS": 24, "r²SCAN": 23}, "Huang_Rhys_factor": {"HSE06": 90.0, "DD-r²SCAN": 100.0, "HISS": 100.0, "r²SCAN": 86.0}}, {"charge": 0, "net_spin_μB": 1, "structure_in_HSE06": "One H lies between the sites, with 1 O at 0.98 Å.", "relaxation_is_a_rough_one_from_an_extended_curve_in": "HSE06, DD-r²SCAN, HISS and r²SCAN", "relaxation_energy_eV": {"HSE06": 2.17, "DD-r²SCAN": 2.19, "HISS": 2.61, "r²SCAN": 1.88}, "phonon_energy_meV": {"HSE06": 22, "DD-r²SCAN": 23, "HISS": 23, "r²SCAN": 20}, "Huang_Rhys_factor": {"HSE06": 89.0, "DD-r²SCAN": 85.0, "HISS": 100.0, "r²SCAN": 82.0}}], "electron_capture": {"reaction": "H_i(+1) + e⁻ → H_i(0)", "centre": "attractive", "energy_released_eV": {"HSE06": 0.39, "DD-r²SCAN": 1.31, "HISS": 0.84, "r²SCAN": 0.07}, "barrier_rests_on_an_extended_curve_in": "HSE06, DD-r²SCAN, HISS and r²SCAN", "Marcus's_barrier_eV": {"HSE06": 0.39, "DD-r²SCAN": 0.13, "HISS": 0.31, "r²SCAN": 0.48}, "absorbed_light_that_frees_the_carrier_eV": {"HSE06": 2.76, "DD-r²SCAN": 4.0, "HISS": 3.53, "r²SCAN": 2.26}, "doubts_on_the_cross_section": "An attractive centre often captures much faster through its hydrogen-like states. A value over 1.0e-13 cm² passes what s-wave scattering allows at 300 K, so it only shows that the capture is very fast.", "direct_multiphonon_cross_section_at_300_K_cm²": {"HSE06": 2.1e-18, "DD-r²SCAN": 1.6e-13, "HISS": 3.3e-17, "r²SCAN": 8.3e-20}, "its_range_among_the_hybrids_in_decades": 4.9, "in_HSE06": {"coupling_eV_per_u½Å": 0.13, "coupling_taken_at": "H_i(0)", "Sommerfeld_factor_at_300_K": 18.0, "coefficient_at_300_K_cm³_per_s": 3.8e-11, "cross_section_cm²": {"150 K": 4.2e-23, "450 K": 1.2e-16}, "its_activation_energy_near_300_K_eV": 0.31}}, "hole_capture": {"reaction": "H_i(0) + h⁺ → H_i(+1)", "centre": "neutral", "energy_released_eV": {"HSE06": 5.19, "DD-r²SCAN": 6.51, "HISS": 6.07, "r²SCAN": 4.15}, "barrier_on_the_curves_eV": {"DD-r²SCAN": "over 2.5"}, "Marcus's_barrier_eV": {"HSE06": 0.94, "DD-r²SCAN": 1.7, "HISS": 1.11, "r²SCAN": 0.55}, "emitted_light_eV": {"HSE06": 2.83, "DD-r²SCAN": 3.82, "HISS": 3.39, "r²SCAN": 1.96}, "its_width_at_0_K_eV": {"HSE06": 0.58, "DD-r²SCAN": 0.6, "HISS": 0.6, "r²SCAN": 0.57}, "direct_multiphonon_cross_section_at_300_K_cm²": {"HSE06": "under 1e-24", "DD-r²SCAN": "under 1e-24", "HISS": "under 1e-24", "r²SCAN": 1.3e-22}, "in_HSE06": {"coupling_eV_per_u½Å": 0.015, "coupling_taken_at": "H_i(0)", "Sommerfeld_factor_at_300_K": 1.0}}, "agreement_between_methods": {"the_level_lies": {"in the gap's upper half": "HSE06, DD-r²SCAN, HISS and r²SCAN"}, "the_lower_barrier_on_the_curves_is": {"the electron's": "HSE06, DD-r²SCAN, HISS and r²SCAN"}, "the_electron's_capture_is": {"not inverted": "HSE06, DD-r²SCAN, HISS and r²SCAN"}, "the_hole's_capture_is": {"inverted": "HSE06, DD-r²SCAN, HISS and r²SCAN"}, "range_of_λ_among_the_hybrids_as_percent_of_its_mean": 15}, "atoms_in_HSE06": {"orbital_that_takes_the_carrier": "By Löwdin's projections at x = 0.75 and one k-point, which can make like atoms differ, it has 48% on Ge1 (mostly s), 14% on O5 (mostly p) and 10% on O1 (mostly p), and 4% on the half of the atoms that is furthest from the defect.", "bonds_and_near_distances_that_change_most_Å_from_+1_to_0": ["O1–Ge1 1.871 → 2.245", "Ge1–O5 1.709 → 1.822", "Ge2–O1 1.888 → 1.777", "O4–Ge1 1.717 → 1.787", "Ge1–O3 1.717 → 1.781", "Ge3–O3 1.764 → 1.729"], "columns": "atom | place at x = 0, in Å from the defect's middle | move to x = 1, in Å | moments at x = 0 and 1, in μB | Bader charges likewise", "nearest_atoms": ["H1 | 0.00 0.00 0.00 | 0.16 0.25 -0.36 | 0.00 0.01 | 0.67 0.64", "O1 | -0.02 -0.97 0.15 | 0.29 0.30 -0.21 | 0.00 0.11 | -1.29 -1.28", "O2 | 0.04 1.97 -0.35 | 0.04 0.15 -0.12 | 0.00 0.00 | -1.31 -1.31", "Ge1 | -1.68 -1.44 0.89 | 0.20 -0.18 0.10 | 0.00 0.47 | 2.58 2.00", "Ge2 | 1.02 -1.86 -1.15 | 0.10 0.13 -0.06 | 0.00 0.02 | 2.58 2.58", "O3 | -2.17 0.12 1.41 | 0.03 -0.14 0.00 | 0.00 0.04 | -1.29 -1.30", "O4 | -2.42 -2.12 -0.50 | 0.05 -0.01 0.03 | 0.00 0.05 | -1.28 -1.29", "O5 | -1.56 -2.48 2.23 | -0.38 -0.20 0.16 | 0.00 0.16 | -1.29 -1.25", "Ge3 | -3.15 0.55 2.80 | 0.05 -0.08 -0.05 | 0.00 0.01 | 2.60 2.59"]}, "curves_in_HSE06": {"columns": "x | Q in u½Å | the cell's energy in eV above its own minimum, of H_i(+1) | of H_i(0). Brackets mark a point that the curve leaves out, as one charge's electrons are changing their state there or before it, and a dash one that wasn't obtained.", "points": ["-0.92 | -5.62 | 2.621 | (3.064)", "-0.69 | -4.23 | 1.418 | (1.883)", "-0.47 | -2.86 | 0.618 | (1.099)", "-0.24 | -1.49 | 0.160 | (0.648)", "0.00 | 0.00 | 0.000 | (0.471)", "0.25 | 1.53 | 0.151 | (0.500)", "0.50 | 3.06 | 0.573 | (0.400)", "0.75 | 4.59 | 1.225 | 0.127", "1.00 | 6.11 | 2.071 | 0.000", "1.27 | 7.78 | 3.173 | 0.166", "1.52 | 9.27 | 4.288 | 0.595", "1.80 | 10.98 | 5.678 | 1.383", "2.11 | 12.89 | 7.329 | 2.572"]}, "host_crystal": {"primitive_cell_Å": ["4.9873 0.0000 0.0000", "-2.4936 4.3191 0.0000", "0.0000 0.0000 5.6746"], "supercell_matrix": [[0, 1, -2], [2, -1, 0], [-3, -2, 0]], "nearest_image_Å": 12.4, "means_over_directions_in_r²SCAN": {"optical_permittivity": 2.95, "static_permittivity": 5.92, "mean_longitudinal_optical_phonon_meV": 88}, "masses_of_one_band_and_valley_in_HSE06": {"electron": {"density_of_states": 0.41, "harmonic_mean": 0.41}, "hole": {"density_of_states": 10.0, "harmonic_mean": 4.3}}}, "notes_on_the_results": {"notes_with_values_in_HSE06_unless_they_name_another_method": ["H_i(0) is never the lowest charge (a negative U), by at least 0.37 eV: +1 and -1 are equal at 4.82 eV from the valence band's edge.", "In HSE06 and HISS the curves leave out one or more points at or between the minima, from where the energy or slope breaks from their trend, so barriers beyond that are less sure."]}, "run_times": ["HSE06 relaxation and search for lower electronic states in our DFT code, 3 runs (127 atoms): 17 to 22 s each on one H100.", "HSE06 in our DFT code: both charges' relaxations, the points of both curves, and the searches for lower electronic states (127 atoms): 133 s on one H100.", "HSE06 relaxation of the perfect supercell, and band edges in the primitive cell, in our DFT code (126 atoms): 12 s on one H100.", "HSE06 electron–phonon couplings with the band edges in our DFT code (127 atoms): 75 s on one H100.", "DD-r²SCAN in our DFT code: both charges' relaxations, the points of both curves, and the searches for lower electronic states (127 atoms): 228 s on one H100.", "DD-r²SCAN relaxation of the perfect supercell, and band edges in the primitive cell, in our DFT code (126 atoms): 15 s on one H100.", "HISS in our DFT code: both charges' relaxations, the points of both curves, and the searches for lower electronic states (127 atoms): 194 s on one H100.", "HISS relaxation of the perfect supercell, and band edges in the primitive cell, in our DFT code (126 atoms): 29 s on one H100.", "r²SCAN in our DFT code: both charges' relaxations, the points of both curves, and the searches for lower electronic states (127 atoms): 619 s on 32 vCPUs (AMD EPYC 9755).", "r²SCAN relaxation of the perfect supercell, and band edges in the primitive cell, in our DFT code (126 atoms): 13 s on 32 vCPUs (AMD EPYC)."]}